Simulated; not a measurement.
{"formula": "Ba3SnTe4", "space_group": "P4/mmm", "property": "large polarons", "method": {"name": "r²SCAN+rVV10, by Fröhlich's model and Feynman's solution of it, from the band masses, the Born charges and the vibrations at Γ, with the response to a field in r²SCAN", "program": "dft", "known_error": "In our tests on six simple semiconductors and halides, the electrons' coupling lay within 20% of the value that follows from measurements in five (listed by Devreese, arXiv:cond-mat/0004497) and was half of it in CuCl (whose measured phonon we took from memory), and holes, edges of d or f bands and compounds of Pb, Bi or Po weren't tested."}, "notes": ["Spin–orbit coupling is left out. Where an edge is made of the levels of Sn or Te, other than s levels, it can change that carrier's mass severalfold, and the other values change with the mass.", "Masses are in electron masses, at the polar phonons' energy from each band edge, and α is the Fröhlich coupling. The model leaves out short-range forces, which can trap a carrier whatever its α.", "The remaining notes are on the crystal's structure and ground state.", "Without spin–orbit coupling, a narrow gap in r²SCAN+rVV10 of a compound of Sb, Te, Hg or Tl can be too wide as well as too narrow.", "With spin–orbit coupling a gap in r²SCAN+rVV10 is usually too narrow, so it needn't be nearer the real one than the gap without."], "caution": "Some of these results are doubtful; see the notes after them.", "values": {"electron_frohlich_coupling": null, "electron_polaron_binding_meV": null, "electron_polaron_mass_m_e": null, "hole_frohlich_coupling": null, "hole_polaron_binding_meV": null, "hole_polaron_mass_m_e": null, "mean_longitudinal_polar_phonon_meV": null}, "structure": {"cell": {"a": 4.863, "c": 13.746}, "sites": [["Ba", "1a", 0, 0, 0], ["Ba", "2h", 0.5, 0.5, 0.2551], ["Sn", "1b", 0, 0, 0.5], ["Te", "1c", 0.5, 0.5, 0], ["Te", "1d", 0.5, 0.5, 0.5], ["Te", "2g", 0, 0, 0.2601]], "relaxed_in": "r²SCAN+rVV10", "starting_structure": "a calculated one from the Alexandria database"}, "ground_state": {"method": "r²SCAN+rVV10", "program": "dft", "energy_above_hull_meV_per_atom": 59, "magnetic_order": "none"}, "notes_on_the_results": {"notes": ["A vibration at Γ is imaginary, at 88i cm⁻¹, so the crystal would distort. That vibration's kinetic energy is 50% Sn and 50% Te.", "ε∞ is 9.31. What follows is for the undistorted crystal, and leaves out any vibration that stays imaginary with the long wave's own field. By the others, 1/ε∞ − 1/ε₀, as a mean over directions, is 0.0919. The longitudinal polar modes that screen most lie between 6 and 18 meV. Of all this, only ε∞ counts as a value.", "Electrons, at X: the conductivity mass is 0.19, and α uses ⟨√m⟩² = 0.25. Summed over the polar modes, α is 1.66, and with a mean phonon of 12 meV the length √(ħ/2mω) is 35.5 Å. The polaron is bound by 20.5 meV, and its mass is 0.29. With the band's anisotropy, the coupling is taken to add to the polaron's mass as α = 2.23 would in a round band. By direction and band, the masses run from about 0.10 to 2.7 or more, so one mass stands for them only roughly. None of these numbers for the electrons counts as a value, since the crystal would distort.", "Holes, at R: the conductivity mass is 0.20, and α uses ⟨√m⟩² = 0.29. Summed over the polar modes, α is 1.77, and with a mean phonon of 12 meV the length √(ħ/2mω) is 33.2 Å. The polaron is bound by 22.0 meV, and its mass is 0.33. With the band's anisotropy, the coupling is taken to add to the polaron's mass as α = 2.49 would in a round band. By direction and band, the masses run from about 0.096 to 4.1 or more, so one mass stands for them only roughly. None of these numbers for the holes counts as a value, since the crystal would distort.", "With so narrow a calculated gap, ε∞ and a light band's mass can be far off, and the polarons' values with them."]}, "run_times": {"this_property": ["r²SCAN+rVV10 finite-difference Γ-point phonons with their ground state (8 atoms, 100 k-points): 62 s on 16 vCPUs (Intel Xeon).", "r²SCAN DFPT permittivity and Born charges with their ground state (8 atoms, 100 k-points, 363-point k-mesh for the density and further k-points of its own for the field's response): 37 s on 16 vCPUs (AMD EPYC).", "r²SCAN+rVV10 single point with band energies, 2 runs (8 atoms, 32 k-points, bands at 56 k-points): 10 s each on 4 vCPUs (AMD EPYC).", "Together these used 28 vCPU-minutes."]}}